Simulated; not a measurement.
{"formula": "Mn0.25Ga0.75Pd2", "space_group": "Pnma", "property": "random alloy", "of": {"alloy": "Mn1-xGaxPd2", "x": 0.75}, "method": {"name": "r²SCAN on a special quasirandom cell of 60 atoms, at 0 K and without the entropy of mixing", "program": "The DFT code, and icet 4.0 for the arrangement", "known_error": "We have no test on such alloys, and in our tests on eight alloys of two metals, the mixing energy missed the measured or fitted one by 17 meV per atom on average, and by 48 in Cu–Au."}, "notes": ["In our tests on metals, r²SCAN made strong magnets' moments 14% too large on average, and gave moments to many that have no magnetic order, which can also shift a mixing energy.", "The distances are means over each shared site's 10 nearest atoms."], "values": {"mixing_energy_meV_per_atom": 12.0, "interaction_parameter_eV_per_shared_site": 0.192, "formation_energy_eV_per_atom": -0.585, "net_spin_moment_μB_per_atom": null, "mean_sizes_of_spin_moments_in_atomic_spheres_μB": {"Mn": 4.14}, "density_g_per_cm3": 10.53, "volume_Å3_per_atom": 14.66, "volume_above_vegards_law_percent": 0.0, "mean_nearest_neighbour_distances_Å": {"Mn–Pd": 2.7, "Ga–Pd": 2.67}}, "structure": {"cell": {"a": 5.469, "b": 4.096, "c": 7.853}, "sites": [[{"Mn": 0.25, "Ga": 0.75}, "4c", 0.1907, 0.25, 0.1031], ["Pd", "4c", 0.0445, 0.25, 0.7842], ["Pd", "4c", 0.1637, 0.25, 0.4319]], "relaxed_in": "r²SCAN", "starting_structure": "one between the relaxed MnPd2 and Pd2Ga, both begun in the structure of MnPd2, which is a calculated one from the Materials Project"}, "ground_state": {"method": "r²SCAN", "program": "dft", "energy_above_hull_meV_per_atom": 12}, "notes_on_the_results": {"notes": ["The mixing energy takes the end members on the cell's own k-points, and would be 11.9 meV per atom with them on their usual meshes. In our tests on small cells of metals, the k-points left errors of up to 4 meV per atom in the mixing energy.", "The cell's spins were started in the antiferromagnetic order that was found for MnPd2. No other start was tried, so a lower state may exist, and a real alloy's spins may be disordered. The mixing energy is taken from each end member's own lowest state, which for Pd2Ga has no moments.", "The cell's net moment of 0.08 μB per atom doesn't count as a value, since it depends on how this one arrangement shares the atoms between the two directions of spin.", "The structure is the supercell's average, in MnPd2's symmetry, and the atoms lie up to 0.12 Å from its sites. A learned potential took the relaxation's first steps, and DFT finished it.", "The formation energy is relative to α-Ga, antiferromagnetic δ-Mn (lower in r²SCAN than its usual form) and fcc Pd (ferromagnetic in r²SCAN, unlike the real metal; the moments lower that metal by about 10 meV per Pd atom)."]}, "run_times": {"this_property": ["r²SCAN single point, 15 runs (spin-polarised): from 13 s (12 atoms, 48 k-points) to 2.5 min (12 atoms, 240 k-points, light settings) on 4 vCPUs, summing to 14 min.", "r²SCAN single point (24 atoms, 128 k-points, spin-polarised, light settings): 3 s on one H100 GPU.", "r²SCAN single point (12 atoms, 500 k-points, spin-polarised): 26 s on 16 vCPUs (AMD EPYC).", "r²SCAN relaxation, 2 runs (12 atoms, 210 k-points, spin-polarised): 2.0 min (6 steps) and 4.0 min (5 steps) on 4 vCPUs.", "r²SCAN relaxation (12 atoms, 500 k-points, spin-polarised, 5 steps): 4 s on one H100 GPU.", "r²SCAN single point with band energies (12 atoms, 500 k-points, bands at 240 k-points, spin-polarised): 5 s on one H100 GPU.", "The learned potential PET-MAD, first guess at the structure, which DFT may not use (12 atoms): 15 s on 4 vCPUs (AMD EPYC).", "r²SCAN single point, 6 runs (12 atoms): from 19 s (48 k-points, spin-polarised) to 52 s (240 k-points, spin-polarised, light settings) on 4 vCPUs (Intel Xeon), summing to 3.2 min.", "r²SCAN single point, 3 runs: from 30 s (12 atoms, 600 k-points) to 6.2 min (60 atoms, 120 k-points, spin-polarised) on 16 vCPUs (AMD EPYC), summing to 7.5 min.", "r²SCAN relaxation, 3 runs: from 11 s (12 atoms, 210 k-points, 5 steps) to 5.2 min (60 atoms, 48 k-points, spin-polarised, 4 steps) on 16 vCPUs, summing to 5.7 min.", "r²SCAN relaxation (12 atoms, 108 k-points, 6 steps): 32 s on 4 vCPUs (Intel Xeon).", "r²SCAN single point with band energies (12 atoms, 240 k-points, bands at 240 k-points): 11 s on 16 vCPUs (AMD EPYC).", "The learned potential PET-OMat, relaxations of the shaken end members, with the choice of their supercell (60 atoms): 33 s on 4 vCPUs (AMD EPYC).", "icet and the learned potential PET-OMat, search for a special quasirandom structure, and its relaxation to start DFT from (60 atoms): 52 s on 4 vCPUs (AMD EPYC).", "Together these used 5.4 vCPU-hours and 13 s of an H100.", "Its runs, timed or not, include those on its pure end members."]}}